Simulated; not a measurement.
{"formula": "Ni2ZrGa", "space_group": "P6_3/mmc", "property": "optical response and colour of a metal", "method": {"name": "r²SCAN", "program": "dft", "known_error": "In our tests on 21 metals, its reflectance near 633 nm missed the measured one by 4 percentage points in the median, but by 19 to 28 in copper, TiN and AuAl₂, and in an earlier test by 38 in VN."}, "notes": ["The spectrum is that of independent particles, without local fields or spin–orbit coupling. The free electrons' damping isn't calculated, but taken as 0.1 eV. The transitions between bands are smeared by 0.1 eV, and their lifetimes, which would smooth peaks and dips, are left out.", "A reflectance is a flat surface's at normal incidence, and the colour is that of its mirror reflection in daylight. They and ε are means over polarisations. The film is free-standing and has that mean ε, and the sunlight is AM1.5G. The sphere is far smaller than the wavelength, and a value for a range is a mean over photon energy. The dip is the lowest clear local minimum from 390 to 750 nm, and its place is only rough.", "The lowest plasmon is taken as the first energy at which ε₁ rises through zero with an ε₂ under 2, or under 5 if that zero is sharp. The strongest peak of energy loss can lie far higher. Over 8 eV ε₁ often grazes zero, so the plasmon can be many eV wide, and another zero could have counted. Its energy hasn't been tested against measurement."], "structure": {"cell": {"a": 4.061, "c": 8.049}, "sites": [["Ni", "4f", "1/3", "2/3", 0.584], ["Zr", "2c", "1/3", "2/3", 0.25], ["Ga", "2a", 0, 0, 0]], "relaxed_in": "r²SCAN", "starting_structure": "a calculated one from the Open Quantum Materials Database"}, "values": {"unscreened_plasma_energy_of_free_electrons_eV": 4.48, "least_unscreened_plasma_energy_over_polarisations_eV": 3.65, "polarisation_of_plasmon_and_onset": "across c", "lowest_plasmon_eV": 14.96, "interband_onset_eV": null, "reflectance_percent": {"450 nm": 51, "550 nm": 46, "633 nm": 40, "650 nm": 41}, "permittivity_at_633_nm": {"ε1": 7.0, "ε2": 12}, "dip_in_reflectance": {"wavelength_nm": 630, "reflectance_percent": 40}, "interband_ε2": {"0.5 eV": 21, "0.75 eV": 36, "1 eV": 21, "1.25 eV": 17, "1.5 eV": 16, "2 eV": 12, "3 eV": 16, "5 eV": 9.9}, "colour_CIELAB": {"L*": 73, "a*": -2, "b*": -5, "C*": 5}, "sunlight_absorbed_by_an_opaque_piece_percent": 48, "daylight_through_a_10_nm_film_percent": 27, "width_of_hyperbolic_range_eV": 0.0, "absorption_of_a_small_sphere_in_water_um2_per_um3": {"400 to 700 nm": 12, "700 to 1350 nm": 7.1}, "mean_interband_ε2_from_800_to_2500_nm": 23}, "ground_state": {"method": "r²SCAN", "program": "dft", "energy_above_hull_meV_per_atom": 0, "magnetic_order": "none"}, "notes_on_the_results": {"notes": ["The free electrons' plasma energy is 4.48 eV (4.8 across c and 3.6 along c). The plasmon is given for light polarised across c, where the crystal conducts best. That polarisation's ε₁ first rises through zero at 1.48 eV, but with an ε₂ of 14 that is too damped to count as a plasmon. The lowest zero that is sharp, or has little loss, is the plasmon at 14.96 eV.", "Up to 8 eV, the mean ε₂ of the transitions between bands has local peaks of 37 at 0.8 eV and 20 at 2.7 eV. For light polarised across c, the ε₂ of the transitions between bands is already over 1 at 0.3 eV, the lowest energy that is looked at, so no onset is given. A clear window, in which it stays under 1 just above the plasmon, is looked for only where the plasmon lies under 5 eV.", "Between 0.5 and 5 eV, a small sphere of it in water absorbs with its most prominent peak at 1.84 eV, where its cross-section for each volume is 11 μm² per μm³ and ε is 3.2 + 13i for the polarisation that absorbs most. By 5 eV that cross-section has risen further, to 52. The sphere's plasmon needs ε₁ near −3.5 and a small ε₂.", "From 0.63 eV to 1.48 eV, ε₁ is negative for one polarisation and positive for another, and that is the widest of several such stretches. But to count as hyperbolic it has to be larger in size than ε₂ in both, and no such range is 0.05 eV wide. Within that stretch it comes nearest at 1.18 eV, where ε is −10 + 17i across c and 12 + 21i along c."]}, "run_times": {"this_property": ["r²SCAN single point with independent-particle optics (8 atoms, 726 k-points, 128 bands, k·p interpolation between the k-points): 83 s on 4 vCPUs (AMD EPYC)."]}}